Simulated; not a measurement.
{"formula": "In2TeSe2", "space_group": "I4_1md", "property": "point defect", "of": {"defect": "F on Se's site"}, "method": {"name": "HSE06 supercell at one k-point, with the atoms held where r²SCAN+rVV10 left them after a search in PBEsol, and corrected for its size", "program": "VASP 6.6.1, with our DFT code for the band gap and the permittivities, and pydefect 0.10.1 for the correction", "known_error": "Twenty donors' levels were 0.13 eV from measured ones on average, but the eight deeper than 0.1 eV were 0.3 off and the worst 1.2."}, "notes": ["Charges from +1 to −1 were calculated, in a supercell of 50 atoms whose images lie 11.4 Å apart. There, at one mean-value k-point, away from Γ, VASP relaxed eleven defect structures with PBEsol, and then, with r²SCAN+rVV10, the best at each charge that the defect held. A relaxation stops, often at its first step in the second functional, once it is predicted to gain under 4 meV more in the first or 8 meV in the second, and that gain is counted. One that runs out of steps may have up to 50 meV left. The size correction (after Kumagai and Oba) uses a static permittivity of 7.5 to 9.4 by axis.", "Only the nearest neighbours are listed, so longer bonds may be left out.", "The remaining notes are on the crystal's structure and ground state.", "The gap in r²SCAN+rVV10 is typically 20 to 30% too narrow, by our tests.", "With spin–orbit coupling a gap in r²SCAN+rVV10 is usually too narrow, so it needn't be nearer the real one than the gap without."], "structure": {"cell": {"a": 7.698, "c": 11.441}, "sites": [["In", "8b", 0, 0.2301, 0], ["Te", "4a", 0, 0, 0.5944], ["Se", "8b", 0, 0.2458, 0.2265]], "relaxed_in": "r²SCAN+rVV10", "starting_structure": "a calculated one, made by putting other elements into a structure from the Materials Project or the Crystallography Open Database and relaxing it with the learned potential PET-OMat"}, "values": {"host_band_gap_eV": 2.2, "stable_charges": [1, -1], "transition_levels": [{"charges": "+1/-1", "above_valence_band_eV": 1.4, "below_conduction_band_eV": 0.8}]}, "ground_state": {"method": "r²SCAN+rVV10", "program": "our DFT code", "energy_above_hull_meV_per_atom": 9, "magnetic_order": "none"}, "notes_on_the_results": {"notes": ["VASP then ran HSE06 on four of the defect's structures and on the perfect cell, with the atoms held. Those are the states that were stable in r²SCAN or might become so, and the hybrid hasn't tested any other charge. The valence-band top is the perfect cell's highest level, moved by r²SCAN's step from its k-point to the true top, and the gap of 2.2 eV is HSE06's by our DFT code. These values leave out spin–orbit coupling, which narrows the ground state's gap by 0.16 eV.", "As the Fermi level rises through the gap, the defect's charge goes from +1 to −1. (+1/−1) lies 1.40 eV above the valence-band top and 0.80 eV below the conduction-band bottom. It takes more than one electron at once (negative U), and there the charge 0 lies 0.32 eV higher.", "Counting from the valence-band top, the study from r²SCAN+rVV10's energies, in the same gap, has (+1/−1) at 1.29 eV.", "At a charge of +1, it has 3 In at 2.24 to 2.37 Å, where Se had 3 In at 2.59 to 2.65 Å, and lies 1.0 Å off the site. At a charge of −1, it has 2 In at 2.11 to 2.29 Å, where Se had 3 In at 2.59 to 2.65 Å (of which 1 In is now 3.21 Å away), and lies 1.3 Å off the site, and 2 In atoms have moved 0.6 to 0.7 Å off their sites."]}, "run_times": {"this_property": ["Our DFT code, r²SCAN single point, 2 runs (10 atoms): 5 s (3×3×3 k-mesh) and 22 s (5×5×5 k-mesh) on 4 vCPUs.", "Our DFT code, r²SCAN single point with band energies (10 atoms, 3×3×3 k-mesh, bands at 42 k-points): 10 s on 16 vCPUs (Intel Xeon).", "Our DFT code, r²SCAN single point with band energies, 2 runs (10 atoms): 6 s (3×3×3 k-mesh, bands at 3 k-points) and 13 s (75 k-points, bands at 4 k-points) on 4 vCPUs.", "Our DFT code, HSE06 single point with band energies (10 atoms, 3×3×3 k-mesh, bands at 1 k-point): 40 s on 16 vCPUs (Intel Xeon).", "Our DFT code, r²SCAN DFPT Γ-point phonons, permittivity and Born charges with their ground state (10 atoms, 75 k-points, further k-points of its own for the field's response): 46 s on 16 vCPUs (AMD EPYC).", "pydefect, finite-size charge corrections, 17 runs: 2 to 4 s each on 4 vCPUs, summing to 44 s.", "Its runs, timed or not, include those on the perfect crystal, and the semilocal search for the defect's structures."]}}